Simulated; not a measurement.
{"formula": "LaSc3Zn2", "space_group": "P4/mmm", "property": "magnetic ground state among collinear orders", "method": {"name": "r²SCAN", "program": "dft", "known_error": "On metals with no moment on V to Ni or in an f shell in our tests, it told rightly whether a magnet has a net moment or is an antiferromagnet in 4 of 7, gave moments to 7 of 18 that have no magnetic order, and made weak magnets' moments several times too large. Its competing phases and elements may have used any of our builds. Put on one zero, their energies agreed within 0.13 meV per atom in nine of ten, but about one magnetic run in fifty ended in another state."}, "notes": ["The moments are spins alone, and a site's is that within a sphere whose radius is about 0.4 of its atom's shortest bond.", "A label such as Sc1 counts that element's sites, in the structure's order."], "caution": "Some of these results are doubtful; see the notes after them.", "structure": {"cell": {"a": 3.386, "c": 11.725}, "sites": [["La", "1a", 0, 0, 0], ["Sc", "1d", 0.5, 0.5, 0.5], ["Sc", "2h", 0.5, 0.5, 0.221], ["Zn", "2g", 0, 0, 0.3596]], "relaxed_in": "r²SCAN", "starting_structure": "a calculated one from the Alexandria database"}, "values": {"magnetic_order": "antiferromagnetic", "kind_of_order_is_decided_in_this_method": true, "net_moment_μB_per_formula_unit": 0.0, "site_moments_μB": {"Sc1": [0.07, -0.07], "Sc2": [0.32, -0.32]}, "list_of_orders": [{"order": "the ground state's order (spins opposed in none of the Sc2–Sc2 pairs at 3.38 Å, all at 5.32 Å and none at 6.51 Å)", "energy_meV_per_magnetic_atom": -15.6}, {"order": "spins opposed in half of the Sc2–Sc2 pairs at 3.38 Å, none at 5.32 Å and none at 6.51 Å (0.2 μB on Sc)", "energy_meV_per_magnetic_atom": -11.8}, {"order": "spins opposed in none of the Sc2–Sc2 pairs at 3.38 Å, all at 5.32 Å and all at 6.51 Å", "energy_meV_per_magnetic_atom": -7.2}, {"order": "no moments", "energy_meV_per_magnetic_atom": 0}]}, "ground_state": {"method": "r²SCAN", "program": "dft", "energy_above_hull_meV_per_atom": 46}, "notes_on_the_results": {"notes": ["By their coarse meshes of k-points, the list's energies can be several meV off.", "Spins are parallel out to 4.79 Å, and opposed in all of the Sc2–Sc2 pairs at 5.18 Å and in all at 6.19 Å. The spins form (001) layers 5.2 to 6.5 Å apart, two up and two down. Only some starts reach its moments, and DFT often gives such a metal moments that the real one lacks, so this one's may not be real.", "This is the lowest state found from 11 collinear starts. The list's distances and energies, per magnetic atom, are from rougher runs with fewer k-points, on the structure relaxed from parallel spins. With the two compared states relaxed and with the full k-points, this state lies 16.0 meV per magnetic atom below the state without moments. The atoms that count as magnetic here are 2/3 of the Sc."]}}